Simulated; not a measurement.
{"title": "SiH₂Cl* → SiH₂* + Cl*, at the two atoms of one dimer (Si–SiH₂Cl and Si–Cl) on Si(001)-2×1, with one Ge atom just under the site", "sort": "decomposition of an adsorbed fragment", "process": "epitaxy on Si from the vapour, or its doping, pretreatment or contamination", "equation": "SiH₂Cl* → SiH₂* + Cl*", "surface": "Si(001)-2×1, with one Ge atom just under the site: rows of dimers, eight to a cell. It is clean but for the reacting site. The site is the two atoms of one dimer (Si and Si), of which the first bears SiH₂Cl and the second Cl. In the equation, * marks a group on the surface.", "series": [{"series": "decomposition of an adsorbed fragment, as a guest atom changes (reaction: SiH₂Cl* → SiH₂* + Cl*; crystal: Si; face: (001)-2×1; cover of the other sites: none; other atom's group: Cl; at the two atoms of one dimer (Si–SiH₂Cl and Si–Cl))", "what_changes": "a guest atom", "here": "with one Ge atom just under the site"}, {"series": "decomposition of an adsorbed fragment, as the reaction changes (crystal: Si; face: (001)-2×1; cover of the other sites: none; other atom's group: Cl; a guest atom: with one Ge atom just under the site; at the two atoms of one dimer (Si–SiH₂Cl and Si–Cl))", "what_changes": "the reaction", "here": "SiH₂Cl* → SiH₂* + Cl*"}], "method": {"slab": "The slab has 7 atomic layers, and was built at the bulk's r²SCAN+rVV10 lattice constants. Its lowest two layers are held, as is the underside's ending of H. The top's reconstruction and cover were chosen, and weren't tested against others. For this record DFT relaxed all but the 64 held atoms of the slab's 149 (GeSi₁₁₂H₃₄Cl₂), in a periodic cell of 15.37 by 15.37 Å at 90° (2.36 nm²) that is 25 Å high.", "dft": "Plane-wave PAW DFT in our DFT code, with a cutoff of 510 eV (around which the plane waves fade out), the single k-point (0.25, 0.25), Gaussian smearing of 0.02 eV and a dipole correction. Structures were converged on r²SCAN+rVV10's own forces, to 0.03 eV/Å unless a doubt says otherwise, by our optimiser, in which a learned potential only chooses the next point. Each energy is then a single point with a search for lower electronic states, magnetic ones included. The values in HSE06-D3(BJ), rev-vdW-DF2 and RPBE are such single points on r²SCAN+rVV10's structures, and not those methods' own minima or saddles. RPBE has no dispersion term, so can put a state that dispersion binds, as it does a large adsorbed molecule, far too high.", "search": "Paths were searched with the potential PET-MAD (PET-MAD-S 1.6, learned from r²SCAN without spin), with D3(BJ) added. From 13 choices of reacting atoms it relaxed 105 poses with the bonds half made, tried to climb from 16 of them to saddles, and drove the bonds from 10 other starts, and found 13 paths, repeats included. The choices were of these sorts: the group's Cl moves to a surface Si atom that is two bonds from its site, and its Si atom bonds to a surface Si atom that is bonded to its site; the group's Cl moves to a surface Si atom that is two bonds from its site, and its Si atom bonds to a surface Si atom that is two bonds from its site; the group's Cl moves to a surface Si atom that is two bonds from its site, and its Si atom bonds to a surface Si atom that is three or more bonds from its site; the group's Cl moves to a surface Si atom that is three or more bonds from its site, and its Si atom bonds to a surface Si atom that is bonded to its site; the group's Cl moves to a surface Si atom that is three or more bonds from its site, and its Si atom bonds to a surface Si atom that is two bonds from its site; the group's Cl moves to a surface Si atom that is three or more bonds from its site, and its Si atom bonds to a surface Si atom that is three or more bonds from its site. 3 of the lowest paths were then tried in DFT. The record gives one that runs downhill from the gas if there is one, and otherwise the lowest, preferring those without side reactions. Each saddle has a negative curvature in DFT, and was followed down on both sides. A lower path, or another reaction altogether, may exist.", "zero_point_terms": "They are harmonic, from the vibrations of 13 atoms at and around the reacting bonds, with all the others held. Each is for r²SCAN+rVV10's own states, and needn't suit a method whose value is between others.", "warnings": "The optimiser's points go through the program's interface for dynamics, which can warn of a trajectory's energy whenever the search jumps to an unrelated structure. A real change of electronic state at a given structure shows against its single point, and is then listed as a doubt."}, "known_errors": ["This sort of step missed our check against measurements. Against a barrier that we estimated from the measured lifetime of SiH₃ on Si(001) and an assumed prefactor, with zero-point terms added and the lowest of our mechanisms, r²SCAN+rVV10 was 0.34 eV too low (36% of its size). On the same structures the error was 0.34 eV (37%) in HSE06-D3(BJ), 0.53 eV (56%) in rev-vdW-DF2, 0.40 eV (43%) in RPBE.", "In 94 random steps of this kind, a second search with two to four times the tries found a path more than 0.1 eV lower, or one with no barrier, in 6, where barriers averaged 1.0 eV. Six slower ones hadn't ended, and neither search can find a mechanism that wasn't among its routes.", "On our structures, mostly of non-metals, VASP's single points repeated 133 of r²SCAN+rVV10's barriers to 0.008 eV on average (1% of their mean size), and 159 reaction energies to 0.012 eV (1%). A finer k-mesh moved such values by under 0.01 eV on average (under 1%), and by 0.17 eV at most.", "Energies are electronic ones, extrapolated to no smearing, with no zero-point, thermal or entropy terms and no spin–orbit coupling. They hold for this slab and coverage, and the slab's size wasn't varied for this case."], "doubts": ["Some of these results are doubtful; see the notes after them."], "reacting_bonds": {"site_and_mechanism": "the group's Cl moves to a surface Si atom that is three or more bonds from its site, and its Si atom bonds to a surface Si atom that is two bonds from its site", "bonds_to_form": ["Cl147–Si10", "Si146–Si15"], "bonds_to_break": ["Si146–Cl147"]}, "outcome": "One saddle was found on the path.", "values": [{"quantity": "barrier", "definition": "The energy of the saddle less that of the surface before the step.", "eV": {"r²SCAN+rVV10": 0.58, "HSE06-D3(BJ)": 0.57, "rev-vdW-DF2": 0.5, "RPBE": 0.72}, "agreement": "The slab's 3 methods with dispersion span 0.08 eV, or 14% of r²SCAN+rVV10's value.", "zero_point_term_to_add_eV": {"r²SCAN+rVV10": -0.02}}, {"quantity": "reverse barrier", "definition": "The energy of the saddle less that of the path's end.", "eV": {"r²SCAN+rVV10": 1.2, "HSE06-D3(BJ)": 1.08, "rev-vdW-DF2": 0.82, "RPBE": 1.01}, "agreement": "The slab's 3 methods with dispersion span 0.38 eV, or 32% of r²SCAN+rVV10's value.", "zero_point_term_to_add_eV": {"r²SCAN+rVV10": -0.02}}, {"quantity": "reaction energy", "definition": "The energy of the path's end less that of the surface before the step. It's negative where the step releases energy. The product is the minimum in which this path ends, relaxed again from a start with unpaired spins, and may not be the lowest.", "eV": {"r²SCAN+rVV10": -0.62, "HSE06-D3(BJ)": -0.51, "rev-vdW-DF2": -0.32, "RPBE": -0.29}, "agreement": "The slab's 3 methods with dispersion agree on the sign, and span 0.30 eV, or 48% of r²SCAN+rVV10's value. RPBE, without dispersion, has the same sign as r²SCAN+rVV10.", "zero_point_term_to_add_eV": {"r²SCAN+rVV10": 0.0}}, {"quantity": "reaction energy to the lowest product found", "definition": "The same equation's energy, to the lowest product of a separate search over sites and conformers, which was built by rule and relaxed by DFT. No path to that product was calculated. This case's series take this value. Its route or site, before it relaxed: the group's Si atom bridges to a Si atom of the next dimer along the row, and what it loses takes that dimer's other atom. In it Si15 is bonded to Si27, Si16, Si146 and Si31; Si16 is bonded to Cl147, Si28, Si32 and Si15; Si146 is bonded to H149, H148, Si11 and Si15; Cl147 is bonded to Si16.", "eV": {"r²SCAN+rVV10": -0.84, "HSE06-D3(BJ)": -0.79, "rev-vdW-DF2": -0.75, "RPBE": -0.72}, "agreement": "The slab's 3 methods with dispersion agree on the sign, and span 0.09 eV, or 11% of r²SCAN+rVV10's value. RPBE, without dispersion, has the same sign as r²SCAN+rVV10."}], "rate_constants": {"about": "log₁₀ of rates in s⁻¹ over one saddle at one site, by harmonic transition-state theory. Each takes its method's energies, and r²SCAN+rVV10's quantum vibrations of the atoms that the zero-point terms cover, with those under 50 cm⁻¹ raised to that. The spread is that of the methods with dispersion. It isn't the whole error, since tunnelling, other paths, anharmonic motion and the other atoms' entropy are left out. None is given where a barrier is too low for the theory, or from a molecule that the method binds by under 3kT. They haven't been checked against measurements, and aren't rates of growth or etching.", "tables": [{"of": "From the surface before the step over the saddle.", "rates": [{"celsius": 400, "log10_per_second": {"r²SCAN+rVV10": 7.6, "HSE06-D3(BJ)": 7.6, "rev-vdW-DF2": 8.1, "RPBE": 6.5}, "spread_in_decades": 0.5}, {"celsius": 600, "log10_per_second": {"r²SCAN+rVV10": 8.5, "HSE06-D3(BJ)": 8.6, "rev-vdW-DF2": 9.0, "RPBE": 7.7}, "spread_in_decades": 0.5}, {"celsius": 800, "log10_per_second": {"r²SCAN+rVV10": 9.1, "HSE06-D3(BJ)": 9.2, "rev-vdW-DF2": 9.5, "RPBE": 8.5}, "spread_in_decades": 0.4}, {"celsius": 1000, "log10_per_second": {"r²SCAN+rVV10": 9.6, "HSE06-D3(BJ)": 9.6, "rev-vdW-DF2": 9.9, "RPBE": 9.0}, "spread_in_decades": 0.3}]}, {"of": "Backwards from the path's end over the saddle.", "rates": [{"celsius": 400, "log10_per_second": {"r²SCAN+rVV10": 3.7, "HSE06-D3(BJ)": 4.6, "rev-vdW-DF2": 6.6, "RPBE": 5.1}, "spread_in_decades": 2.9}, {"celsius": 600, "log10_per_second": {"r²SCAN+rVV10": 5.8, "HSE06-D3(BJ)": 6.5, "rev-vdW-DF2": 8.0, "RPBE": 6.9}, "spread_in_decades": 2.2}, {"celsius": 800, "log10_per_second": {"r²SCAN+rVV10": 7.1, "HSE06-D3(BJ)": 7.6, "rev-vdW-DF2": 8.9, "RPBE": 8.0}, "spread_in_decades": 1.8}, {"celsius": 1000, "log10_per_second": {"r²SCAN+rVV10": 8.0, "HSE06-D3(BJ)": 8.4, "rev-vdW-DF2": 9.5, "RPBE": 8.7}, "spread_in_decades": 1.5}]}]}, "notes": ["The search met a form of the surface 0.06 eV below the one that it began from, and energies count from the lower. A state that doesn't share that form may be too high by about as much.", "HSE06-D3(BJ)'s values are less sure, since the program warned of the surface before the step, the saddle and the path's end (dispersion reference change)."], "states": {"about": "All of these are r²SCAN+rVV10's, unless a key names another method. An atom's number is its place in the cell, and a bonded neighbour is any atom within about 1.3 times the sum of the covalent radii, which at a saddle can be a mere contact. Energies count from the surface before the step, with any arriving gas far away. An imaginary wavenumber is from DFT's curvature along a direction that the optimiser's model gave, so its size is a lower limit. Stiff vibrations are the harmonic ones above 1300 cm⁻¹, of the atoms around the reacting bonds alone. Bader's charges are left out where their basins were doubtful, and on a slab with covalent bonds between like atoms, where their signs can mislead. Löwdin's are on another scale, and are too positive by the electrons that their orbitals miss, as their mean shows. Atoms' moments are Hirshfeld's. A slab's gap and edges are those of the whole thin slab at its k-points, surface states and underside included, so they aren't the material's own. Those points omit Γ, so they can overstate even the slab's gap, and serve only to compare states. The dipole is the whole cell's, and is positive where its positive end is on top.", "in_order": [{"state": "the surface before the step", "is": "a minimum", "energy_eV": 0.0, "lengths_Å": {"Cl147–Si10": 3.57, "Si146–Si15": 4.78, "Si146–Cl147": 2.08}, "stiff_vibrations_per_cm": [2216, 2231], "bonded_neighbours_Å": {"Si10": "Si22 2.33, Si26 2.33, Si9 2.34", "Si15": "Si16 2.32, Si31 2.32, Si27 2.33", "Si146": "H148 1.48, H149 1.48, Cl147 2.08, Si11 2.33", "Cl147": "Si146 2.08"}, "loewdin_charges_e": {"Si10": 0.25, "Si15": 0.23, "Si146": 0.65, "Cl147": -0.26, "mean of all atoms": 0.04}, "gap_eV": {"r²SCAN+rVV10": 0.66, "HSE06-D3(BJ)": 1.04}, "band_edges_from_the_vacuum_eV": {"r²SCAN+rVV10": {"highest_filled": -5.38, "lowest_empty": -4.72}, "HSE06-D3(BJ)": {"highest_filled": -5.55, "lowest_empty": -4.51}}, "dipole_e_Å": -0.34}, {"state": "the path's start", "is": "a minimum", "energy_eV": 0.03, "lengths_Å": {"Cl147–Si10": 3.53, "Si146–Si15": 4.38, "Si146–Cl147": 2.08}}, {"state": "the saddle", "is": "a saddle", "energy_eV": 0.58, "lengths_Å": {"Cl147–Si10": 2.3, "Si146–Si15": 3.07, "Si146–Cl147": 2.49}, "angles_deg": {"Si146–Cl147–Si10": 115, "Cl147–Si146–Si15": 153}, "imaginary_wavenumber_per_cm": 172, "stiff_vibrations_per_cm": [2205, 2242], "bonded_neighbours_Å": {"Si10": "Cl147 2.30, Si22 2.34, Si26 2.35, Si9 2.49", "Si15": "Si16 2.35, Si27 2.38, Si31 2.40", "Si146": "H149 1.48, H148 1.48, Si11 2.37, Cl147 2.49", "Cl147": "Si10 2.30, Si146 2.49"}, "loewdin_charges_e": {"Si10": 0.3, "Si15": -0.14, "Si146": 0.53, "Cl147": -0.17, "mean of all atoms": 0.04}, "gap_eV": {"r²SCAN+rVV10": 0.56, "HSE06-D3(BJ)": 0.92}, "dipole_e_Å": -0.24}, {"state": "the path's end", "is": "a minimum", "energy_eV": -0.62, "lengths_Å": {"Cl147–Si10": 2.08, "Si146–Si15": 2.4, "Si146–Cl147": 4.27}, "stiff_vibrations_per_cm": [2167, 2190], "bonded_neighbours_Å": {"Si10": "Cl147 2.08, Si22 2.36, Si26 2.36, Si9 2.40", "Si15": "Si27 2.35, Si16 2.39, Si31 2.40, Si146 2.40", "Si146": "H148 1.49, H149 1.49, Si15 2.40, Si11 2.41", "Cl147": "Si10 2.08"}, "loewdin_charges_e": {"Si10": 0.38, "Si15": 0.02, "Si146": 0.35, "Cl147": -0.23, "mean of all atoms": 0.04}, "moments_muB": {"cell": 0.0, "Si16": -0.58, "Si9": 0.57}, "gap_eV": {"r²SCAN+rVV10": 0.63, "HSE06-D3(BJ)": 0.96}, "dipole_e_Å": -0.33}]}, "structures": {"about": "Positions in Å of the reacting groups and the atoms that hold them, with the vacuum along +z. The slab is periodic in its plane, so two bonded atoms may be printed a cell apart. The minima and saddles are r²SCAN+rVV10's.", "the path's start": "Si9 0.63 7.69 15.28; Si10 2.86 7.69 14.54; Si11 8.33 7.72 14.98; Si15 8.29 11.52 15.23; Si16 10.50 11.57 14.54; Si22 3.72 5.66 13.79; Si26 3.73 9.72 13.80; Si27 7.80 9.68 13.79; Si31 7.79 13.35 13.81; Si146 7.48 7.67 17.16; Cl147 5.42 7.43 16.96; H148 7.98 6.50 17.93; H149 7.71 8.92 17.92", "the saddle": "Si9 0.78 7.70 15.40; Si10 3.20 7.69 14.83; Si11 8.17 7.83 14.90; Si15 8.27 11.35 15.17; Si16 10.53 11.56 14.54; Si22 3.70 5.68 13.75; Si26 3.76 9.70 13.75; Si27 7.83 9.69 13.52; Si31 7.74 13.29 13.87; Si146 6.71 8.99 16.35; Cl147 4.66 7.59 16.61; H148 6.80 9.17 17.82; H149 5.81 9.94 15.68", "the path's end": "Si9 0.81 7.69 14.94; Si10 3.21 7.68 14.94; Si11 8.37 7.91 15.02; Si15 8.45 11.31 15.00; Si16 10.83 11.50 14.91; Si22 3.71 5.69 13.79; Si26 3.77 9.67 13.80; Si27 7.87 9.61 13.48; Si31 7.76 13.33 13.90; Si146 7.67 9.64 16.54; Cl147 3.92 7.64 16.90; H148 8.09 9.66 17.97; H149 6.19 9.69 16.46"}, "notes_on_the_results": {"doubts": ["A further relaxation, which began with an unpaired electron on each lone dangling bond, lowered the path's end by 0.27 eV in r²SCAN+rVV10, and the values use that form. The way to it wasn't calculated, and any other state with two such bonds may be too high by about as much.", "The program warned of the lowest product in HSE06-D3(BJ) (dispersion reference change)."]}, "run_times": ["relaxations with the learned potential PET-MAD and D3(BJ) (149 atoms): 120 s on 8 vCPUs (AMD EPYC).", "r²SCAN+rVV10 relaxation in our DFT code, with the learned potential PET-MAD choosing the steps, 21 runs (149 to 151 atoms): 57 to 581 s each on 16 vCPUs (AMD EPYC, Intel Xeon).", "r²SCAN+rVV10 single point in our DFT code, with a search for lower electronic states, 25 runs (149 atoms): 132 to 839 s each on 16 vCPUs (AMD EPYC, Intel Xeon).", "search for the step's paths with the learned potential PET-MAD and D3(BJ) (149 atoms): 4,041 s on 16 vCPUs (AMD EPYC).", "r²SCAN+rVV10 search for saddles and their ends in our DFT code, with the learned potential PET-MAD choosing the steps, 2 runs (149 atoms): 1,002 to 1,234 s each on 16 vCPUs (AMD EPYC, Intel Xeon).", "rev-vdW-DF2 single point in our DFT code, with a search for lower electronic states, 2 runs (149 atoms): 66 to 72 s each on 16 vCPUs (AMD EPYC).", "RPBE single point in our DFT code, with a search for lower electronic states, 2 runs (149 atoms): 53 to 171 s each on 16 vCPUs (AMD EPYC, Intel Xeon).", "HSE06-D3(BJ) single point in our DFT code, with a search for lower electronic states (149 atoms): 22 s on one H100.", "rev-vdW-DF2 single points on 2 structures in our DFT code, with a search for lower electronic states, 2 runs (149 atoms): 204 to 768 s each on 16 vCPUs (AMD EPYC, Intel Xeon).", "RPBE single points on 2 structures in our DFT code, with a search for lower electronic states, 2 runs (149 atoms): 177 to 270 s each on 16 vCPUs (AMD EPYC).", "HSE06-D3(BJ) single points on 2 structures in our DFT code, with a search for lower electronic states (149 atoms): 2,599 s on 16 vCPUs (Intel Xeon).", "r²SCAN+rVV10 force constants by finite differences in our DFT code, 5 runs (149 atoms): 836 to 5,225 s each on 16 vCPUs (AMD EPYC, Intel Xeon).", "HSE06-D3(BJ) single points on 2 structures in our DFT code, with a search for lower electronic states (149 atoms): 55 s on one H100.", "search for the lowest product with the learned potential PET-MAD and D3(BJ) (149 atoms): 351 s on 16 vCPUs (Intel Xeon).", "HSE06-D3(BJ) single point in our DFT code, with a search for lower electronic states (149 atoms): 635 s on 16 vCPUs (AMD EPYC)."]}